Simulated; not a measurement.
{"formula": "HfO2", "space_group": "P2_12_12", "property": "spin–orbit splittings at the band edges", "method": {"name": "r²SCAN with spin–orbit coupling", "program": "dft", "known_error": "In our tests on 11 semiconductors with no atom heavier than tellurium, r²SCAN's split-off energies were typically 5% under the measured ones (in Carrier and Wei, arXiv:cond-mat/0403409), while its gaps are usually too narrow, and its spin splittings have had only one test against measurement (Sakano et al., arXiv:1205.3005)."}, "notes": ["The bands, and so the gap, were made self-consistent with spin–orbit coupling, with no atom moved.", "Coordinates of k are in the reciprocal axes of the conventional cell.", "The remaining notes are on the crystal's structure and ground state.", "The gap in r²SCAN is typically 20 to 30% too narrow, by our tests."], "structure": {"cell": {"a": 5.007, "b": 5.251, "c": 4.959}, "sites": [["Hf", "4c", 0.2344, 0.2181, 0.2282], ["O", "2a", 0, 0, 0.9341], ["O", "2b", 0, 0.5, 0.0326], ["O", "4c", 0.2175, 0.8553, 0.3987]], "relaxed_in": "r²SCAN", "starting_structure": "a calculated one from the Materials Project"}, "values": {"r²SCAN_gap_without_the_coupling_eV": 4.73, "r²SCAN_gap_with_the_coupling_eV": 4.72, "valence_top_at": "near k = (0, 0, 0.46)", "conduction_bottom_at": "zone-boundary point k = (0, 0, 0.5)", "valence_spin_splitting_meV": 9, "valence_spin_splitting_coefficient_α_eV_Å": 0.1, "conduction_spin_splitting_meV": 0, "conduction_spin_splitting_coefficient_α_eV_Å": 0.06}, "measured": ["Measured on HfO2 (phase not stated): band gap 5.5 eV.", "Measured on HfO2 (phase not stated): band gap 6.0 eV (gate dielectric).", "Measured on HfO2 (phase not stated): band gap 5.93 eV."], "ground_state": {"method": "r²SCAN", "program": "dft", "energy_above_hull_meV_per_atom": 81, "magnetic_order": "none"}, "notes_on_the_results": {"notes": ["Without the coupling, neither edge is a threefold level that lies clear of the other bands, so no split-off energy is given.", "Spins at the valence edge: the band's two branches lie 9.2 meV apart. The edge lies 0.053 Å⁻¹ from the zone-boundary point k = (0, 0, 0.5), where time reversal makes them meet, and 3.3 meV higher than the band there. Near that point they part by 2αk, with a linear coefficient α of 0.10 eV Å along [0 0 1] and next to nothing across it. The spins keep mostly to one axis, along [0 0 1]. Their component along it makes up 99% of their squared length, with each direction of k weighted by its splitting squared. Rashba's pattern makes up 0% of the spins' squared length, with the same weights.", "Spins at the conduction edge: the band's two branches lie within 1 meV of each other. Near the zone-boundary point k = (0, 0, 0.5) they part by 2αk, with a linear coefficient α of 0.06 eV Å along [1 0 0] and under 0.05 across it. The spins point towards the point or away from it, in a radial pattern, one way where k lies along [0 1 0] and the other way where it lies across that. Their component along any one axis makes up at most 63% of their squared length, with each direction of k weighted by its splitting squared. Rashba's pattern makes up 0% of the spins' squared length, with the same weights.", "The remaining notes are on the crystal's structure and ground state.", "The crystal lies 81 meV per atom above another structure of this formula, a measured one (COD 1528988) in space group P2_1/c."]}, "run_times": {"this_property": ["r²SCAN+SOC single point with band energies (12 atoms, 96 k-points, with a search for the band edges over many further k-points): 26 s on 16 vCPUs (AMD EPYC)."]}}